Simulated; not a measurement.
{"series": "AlN with n Zn on cation sites and n Zr on cation sites, in a cell of 48 formula units, stress-free", "what_changes": "the number n", "about": "These values are gathered from the members' own records, and the series may have further members that aren't given here. A pair of members is compared in the methods that have both. The methods disagree on it if two put it in opposite orders, each by more than any stated margin, and it's otherwise too close to tell if one is within that margin. Signs are counted likewise. A percentage is null where the mean size is within the margin. Agreement between methods doesn't show that they're right.", "quantities": [{"quantity": "the rock salt phase's energy over the wurtzite phase's, in meV per formula unit", "methods_and_checks": ["DFT, from structures that the learned potential PET-MAD proposed. Each semilocal functional has its own relaxations, and any other method is a single point on those of r²SCAN+rVV10. Rock salt's cations are always quasi-random. The nearest checks against measurements follow, for r²SCAN+rVV10. The dopant's share past which rock salt is lower than wurtzite, against where it first appears in films: 33% off on 4 values (mark 25%). This missed our marks. It's 49% against 35 to 40% in AlScN, 37% against 58% in ZnMgO, and 19% against 30% in AlCrN."], "members": [{"member": "n = 0 (Al48N48)", "r²SCAN+rVV10": 300.9, "r²SCAN": 342.2, "PBEsol": 208.7, "LDA": 194.0, "HSE06": 290.4, "RPA@r²SCAN": 313.4}, {"member": "n = 2 (Al44Zn2Zr2N48)", "r²SCAN+rVV10": 314.3, "r²SCAN": 356.6, "PBEsol": 222.9, "LDA": 211.1, "HSE06": 305.3}, {"member": "n = 4 (Al40Zn4Zr4N48)", "r²SCAN+rVV10": 295.9, "r²SCAN": 339.1, "PBEsol": 208.5, "LDA": 197.9, "HSE06": 290.3}, {"member": "n = 6 (Al36Zn6Zr6N48)", "r²SCAN+rVV10": 270.2, "r²SCAN": 314.1, "PBEsol": 188.2, "LDA": 178.5, "HSE06": 267.6}, {"member": "n = 8 (Al32Zn8Zr8N48)", "r²SCAN+rVV10": 265.2, "r²SCAN": 310.1, "PBEsol": 188.3, "LDA": 179.0, "HSE06": 266.3}, {"member": "n = 12 (Al24Zn12Zr12N48)", "r²SCAN+rVV10": 212.8, "r²SCAN": 258.3, "PBEsol": 151.6, "LDA": 143.7, "HSE06": 219.7}], "agreement": {"margin": 2.0, "all methods": {"on_each_member's_sign": {"agree": 6, "disagree": 0}, "on_each_pair's_order": {"agree": 13, "disagree": 1, "too_close_to_tell": 1}}, "r²SCAN against r²SCAN+rVV10": {"on_each_member's_sign": {"agree": 6, "disagree": 0}, "on_each_pair's_order": {"agree": 15, "disagree": 0}, "mean_difference": 43.5, "mean_absolute_difference_as_percent_of_the_mean_size": 15.7, "mean_absolute_difference_in_changes_between_members_as_percent_of_their_mean_size": 4.6}, "PBEsol against r²SCAN+rVV10": {"on_each_member's_sign": {"agree": 6, "disagree": 0}, "on_each_pair's_order": {"agree": 13, "disagree": 0, "too_close_to_tell": 2}, "mean_difference": -81.8, "mean_absolute_difference_as_percent_of_the_mean_size": 29.6, "mean_absolute_difference_in_changes_between_members_as_percent_of_their_mean_size": 31.8}, "LDA against r²SCAN+rVV10": {"on_each_member's_sign": {"agree": 6, "disagree": 0}, "on_each_pair's_order": {"agree": 13, "disagree": 1, "too_close_to_tell": 1}, "mean_difference": -92.5, "mean_absolute_difference_as_percent_of_the_mean_size": 33.5, "mean_absolute_difference_in_changes_between_members_as_percent_of_their_mean_size": 38.5}, "HSE06 against r²SCAN+rVV10": {"on_each_member's_sign": {"agree": 6, "disagree": 0}, "on_each_pair's_order": {"agree": 13, "disagree": 0, "too_close_to_tell": 2}, "mean_difference": -3.28, "mean_absolute_difference_as_percent_of_the_mean_size": 2.2, "mean_absolute_difference_in_changes_between_members_as_percent_of_their_mean_size": 18.8}}}, {"quantity": "the wurtzite phase's gap, in eV", "methods_and_checks": ["DFT, from structures that the learned potential PET-MAD proposed. Each semilocal functional has its own relaxations, and any other method is a single point on those of r²SCAN+rVV10. The gap counts a defect's level. The nearest checks against measurements follow. The HSE06 gap, against AlScN, AlBN, AlYN and ZnMgO films: 12% off on 13 values (mark 10%); the changes are 39% off; 7 of 8 go the right way. This missed our marks."], "members": [{"member": "n = 0 (Al48N48)", "r²SCAN+rVV10": 4.89, "r²SCAN": 4.9, "PBEsol": 4.11, "LDA": 4.42, "HSE06": 5.63, "G₀W₀@r²SCAN": 6.42}, {"member": "n = 2 (Al44Zn2Zr2N48)", "r²SCAN+rVV10": 3.95, "r²SCAN": 3.97, "PBEsol": 3.47, "LDA": 3.47, "HSE06": 4.84}, {"member": "n = 4 (Al40Zn4Zr4N48)", "r²SCAN+rVV10": 2.7, "r²SCAN": 2.72, "PBEsol": 2.34, "LDA": 2.32, "HSE06": 3.53}, {"member": "n = 6 (Al36Zn6Zr6N48)", "r²SCAN+rVV10": 2.03, "r²SCAN": 2.05, "PBEsol": 1.73, "LDA": 1.69, "HSE06": 2.86}, {"member": "n = 8 (Al32Zn8Zr8N48)", "r²SCAN+rVV10": 2.16, "r²SCAN": 2.18, "PBEsol": 1.83, "LDA": 1.78, "HSE06": 2.98}, {"member": "n = 12 (Al24Zn12Zr12N48)", "r²SCAN+rVV10": 1.98, "r²SCAN": 2.01, "PBEsol": 1.67, "LDA": 1.63, "HSE06": 2.75}], "agreement": {"margin": 0.03, "all methods": {"on_each_member's_sign": {"agree": 6, "disagree": 0}, "on_each_pair's_order": {"agree": 15, "disagree": 0}}, "r²SCAN against r²SCAN+rVV10": {"on_each_member's_sign": {"agree": 6, "disagree": 0}, "on_each_pair's_order": {"agree": 15, "disagree": 0}, "mean_difference": 0.02, "mean_absolute_difference_as_percent_of_the_mean_size": 0.7, "mean_absolute_difference_in_changes_between_members_as_percent_of_their_mean_size": 0.5}, "PBEsol against r²SCAN+rVV10": {"on_each_member's_sign": {"agree": 6, "disagree": 0}, "on_each_pair's_order": {"agree": 15, "disagree": 0}, "mean_difference": -0.427, "mean_absolute_difference_as_percent_of_the_mean_size": 14.5, "mean_absolute_difference_in_changes_between_members_as_percent_of_their_mean_size": 14.1}, "LDA against r²SCAN+rVV10": {"on_each_member's_sign": {"agree": 6, "disagree": 0}, "on_each_pair's_order": {"agree": 15, "disagree": 0}, "mean_difference": -0.4, "mean_absolute_difference_as_percent_of_the_mean_size": 13.6, "mean_absolute_difference_in_changes_between_members_as_percent_of_their_mean_size": 5.1}, "HSE06 against r²SCAN+rVV10": {"on_each_member's_sign": {"agree": 6, "disagree": 0}, "on_each_pair's_order": {"agree": 15, "disagree": 0}, "mean_difference": 0.813, "mean_absolute_difference_as_percent_of_the_mean_size": 27.6, "mean_absolute_difference_in_changes_between_members_as_percent_of_their_mean_size": 4.5}}}, {"quantity": "the barrier to uniform reversal by the layered hexagonal structure, in meV per formula unit", "methods_and_checks": ["DFT, from structures that the learned potential PET-MAD proposed. Each semilocal functional has its own relaxations, and any other method is a single point on those of r²SCAN+rVV10. A barrier is its top over the starting state, so it leaves out the larger climb from any lower structure on the way. Barriers have no measured values. The nearest checks against measurements follow, for r²SCAN+rVV10. The steepest slope of a uniform reversal's energy against its polarisation, in stress-free cells, against alloy films' coercive fields: 4.0 times as large on 9 values (mark 50%). This missed our marks. In clamped AlScN it's 6 times. Films switch by nuclei and moving walls. That slope's relative changes, against those of coercive fields: the changes are 39% off; 12 of 14 go the right way. This met our marks."], "members": [{"member": "n = 0 (Al48N48)", "r²SCAN+rVV10": 226.2, "r²SCAN": 234.8, "PBEsol": 194.5, "LDA": 194.1, "HSE06": 223.6, "RPA@r²SCAN": 243.0}, {"member": "n = 2 (Al44Zn2Zr2N48)", "r²SCAN+rVV10": 208.8, "r²SCAN": 217.8, "PBEsol": 175.6, "LDA": 174.9, "HSE06": 205.0}, {"member": "n = 4 (Al40Zn4Zr4N48)", "r²SCAN+rVV10": 189.9, "r²SCAN": 199.5, "PBEsol": 155.4, "LDA": 155.0, "HSE06": 185.4}, {"member": "n = 6 (Al36Zn6Zr6N48)", "r²SCAN+rVV10": 170.4, "r²SCAN": 179.7, "PBEsol": 137.3, "LDA": 136.5, "HSE06": 165.5}, {"member": "n = 8 (Al32Zn8Zr8N48)", "r²SCAN+rVV10": 168.9, "r²SCAN": 178.3, "PBEsol": 134.8, "LDA": 134.3, "HSE06": 163.3}, {"member": "n = 12 (Al24Zn12Zr12N48)", "r²SCAN+rVV10": 124.3, "r²SCAN": 132.8, "PBEsol": 94.8, "LDA": 94.7, "HSE06": 118.2}], "agreement": {"margin": 2.0, "all methods": {"on_each_member's_sign": {"agree": 6, "disagree": 0}, "on_each_pair's_order": {"agree": 14, "disagree": 0, "too_close_to_tell": 1}}, "r²SCAN against r²SCAN+rVV10": {"on_each_member's_sign": {"agree": 6, "disagree": 0}, "on_each_pair's_order": {"agree": 14, "disagree": 0, "too_close_to_tell": 1}, "mean_difference": 9.07, "mean_absolute_difference_as_percent_of_the_mean_size": 5.0, "mean_absolute_difference_in_changes_between_members_as_percent_of_their_mean_size": 1.3}, "PBEsol against r²SCAN+rVV10": {"on_each_member's_sign": {"agree": 6, "disagree": 0}, "on_each_pair's_order": {"agree": 14, "disagree": 0, "too_close_to_tell": 1}, "mean_difference": -32.7, "mean_absolute_difference_as_percent_of_the_mean_size": 18.0, "mean_absolute_difference_in_changes_between_members_as_percent_of_their_mean_size": 5.0}, "LDA against r²SCAN+rVV10": {"on_each_member's_sign": {"agree": 6, "disagree": 0}, "on_each_pair's_order": {"agree": 14, "disagree": 0, "too_close_to_tell": 1}, "mean_difference": -33.2, "mean_absolute_difference_as_percent_of_the_mean_size": 18.3, "mean_absolute_difference_in_changes_between_members_as_percent_of_their_mean_size": 5.2}, "HSE06 against r²SCAN+rVV10": {"on_each_member's_sign": {"agree": 6, "disagree": 0}, "on_each_pair's_order": {"agree": 14, "disagree": 0, "too_close_to_tell": 1}, "mean_difference": -4.58, "mean_absolute_difference_as_percent_of_the_mean_size": 2.5, "mean_absolute_difference_in_changes_between_members_as_percent_of_their_mean_size": 3.6}}}, {"quantity": "the barrier on the lowest free path found, in meV per formula unit", "methods_and_checks": ["DFT, from structures that the learned potential PET-MAD proposed. Each semilocal functional has its own relaxations, and any other method is a single point on those of r²SCAN+rVV10. A barrier is its top over the starting state, so it leaves out the larger climb from any lower structure on the way. On a free path the rows of atoms needn't reverse in step, so its barrier depends on the cell's size. The main method is r²SCAN+rVV10. The other methods have only the saddle that is highest in the main one. Barriers have no measured values. The nearest checks against measurements follow, for r²SCAN+rVV10. The steepest slope of a uniform reversal's energy against its polarisation, in stress-free cells, against alloy films' coercive fields: 4.0 times as large on 9 values (mark 50%). This missed our marks. In clamped AlScN it's 6 times. Films switch by nuclei and moving walls. That slope's relative changes, against those of coercive fields: the changes are 39% off; 12 of 14 go the right way. This met our marks."], "members": [{"member": "n = 0 (Al48N48)", "r²SCAN+rVV10": 95.0, "r²SCAN": 91.4, "PBEsol": 92.5, "LDA": 96.0, "HSE06": 92.0}, {"member": "n = 2 (Al44Zn2Zr2N48)", "r²SCAN+rVV10": 84.2, "r²SCAN": 80.6, "PBEsol": 82.5, "LDA": 85.9, "HSE06": 81.2}, {"member": "n = 4 (Al40Zn4Zr4N48)", "r²SCAN+rVV10": 85.4, "r²SCAN": 82.8, "PBEsol": 82.0, "LDA": 84.6, "HSE06": 82.4}, {"member": "n = 6 (Al36Zn6Zr6N48)", "r²SCAN+rVV10": 72.8, "r²SCAN": 70.5, "PBEsol": 70.2, "LDA": 72.5, "HSE06": 69.9}, {"member": "n = 8 (Al32Zn8Zr8N48)", "r²SCAN+rVV10": 71.4, "r²SCAN": 69.8, "PBEsol": 66.6, "LDA": 67.9, "HSE06": 68.8}, {"member": "n = 12 (Al24Zn12Zr12N48)", "r²SCAN+rVV10": 61.3, "r²SCAN": 57.4, "PBEsol": 56.0, "LDA": 59.9, "HSE06": 54.2}], "agreement": {"margin": 2.0, "all methods": {"on_each_member's_sign": {"agree": 6, "disagree": 0}, "on_each_pair's_order": {"agree": 13, "disagree": 0, "too_close_to_tell": 2}}, "r²SCAN against r²SCAN+rVV10": {"on_each_member's_sign": {"agree": 6, "disagree": 0}, "on_each_pair's_order": {"agree": 13, "disagree": 0, "too_close_to_tell": 2}, "mean_difference": -2.93, "mean_absolute_difference_as_percent_of_the_mean_size": 3.7, "mean_absolute_difference_in_changes_between_members_as_percent_of_their_mean_size": 7.4}, "PBEsol against r²SCAN+rVV10": {"on_each_member's_sign": {"agree": 6, "disagree": 0}, "on_each_pair's_order": {"agree": 13, "disagree": 0, "too_close_to_tell": 2}, "mean_difference": -3.38, "mean_absolute_difference_as_percent_of_the_mean_size": 4.3, "mean_absolute_difference_in_changes_between_members_as_percent_of_their_mean_size": 11.6}, "LDA against r²SCAN+rVV10": {"on_each_member's_sign": {"agree": 6, "disagree": 0}, "on_each_pair's_order": {"agree": 13, "disagree": 0, "too_close_to_tell": 2}, "mean_difference": -0.55, "mean_absolute_difference_as_percent_of_the_mean_size": 1.9, "mean_absolute_difference_in_changes_between_members_as_percent_of_their_mean_size": 15.2}, "HSE06 against r²SCAN+rVV10": {"on_each_member's_sign": {"agree": 6, "disagree": 0}, "on_each_pair's_order": {"agree": 13, "disagree": 0, "too_close_to_tell": 2}, "mean_difference": -3.6, "mean_absolute_difference_as_percent_of_the_mean_size": 4.6, "mean_absolute_difference_in_changes_between_members_as_percent_of_their_mean_size": 10.3}}}, {"quantity": "the polarisation that reverses by the layered hexagonal structure, in μC/cm²", "methods_and_checks": ["DFT, from structures that the learned potential PET-MAD proposed. Each semilocal functional has its own relaxations, and any other method is a single point on those of r²SCAN+rVV10. The nearest checks against measurements follow, for r²SCAN+rVV10. The polarisation, against the remanent one of AlScN, AlBN, AlYN, AlGdN, GaScN and ZnMgO films: 7% off on 15 values (mark 10%); the changes are 37% off; 6 of 6 go the right way. This met our marks."], "members": [{"member": "n = 0 (Al48N48)", "r²SCAN+rVV10": 135.0, "r²SCAN": 134.7, "PBEsol": 133.8, "LDA": 136.0}, {"member": "n = 2 (Al44Zn2Zr2N48)", "r²SCAN+rVV10": 131.1, "r²SCAN": 130.9, "PBEsol": 130.0, "LDA": 132.1}, {"member": "n = 4 (Al40Zn4Zr4N48)", "r²SCAN+rVV10": 125.0, "r²SCAN": 124.9, "PBEsol": 123.8, "LDA": 125.6}, {"member": "n = 6 (Al36Zn6Zr6N48)", "r²SCAN+rVV10": 120.6, "r²SCAN": 120.6, "PBEsol": 119.5, "LDA": 120.8}, {"member": "n = 8 (Al32Zn8Zr8N48)", "r²SCAN+rVV10": 119.0, "r²SCAN": 119.0, "PBEsol": 117.9, "LDA": 119.3}, {"member": "n = 12 (Al24Zn12Zr12N48)", "r²SCAN+rVV10": 108.3, "r²SCAN": 108.7, "PBEsol": 106.6, "LDA": 107.2}], "agreement": {"margin": 0.3, "all methods": {"on_each_member's_sign": {"agree": 6, "disagree": 0}, "on_each_pair's_order": {"agree": 15, "disagree": 0}}, "r²SCAN against r²SCAN+rVV10": {"on_each_member's_sign": {"agree": 6, "disagree": 0}, "on_each_pair's_order": {"agree": 15, "disagree": 0}, "mean_difference": -0.0333, "mean_absolute_difference_as_percent_of_the_mean_size": 0.1, "mean_absolute_difference_in_changes_between_members_as_percent_of_their_mean_size": 2.4}, "PBEsol against r²SCAN+rVV10": {"on_each_member's_sign": {"agree": 6, "disagree": 0}, "on_each_pair's_order": {"agree": 15, "disagree": 0}, "mean_difference": -1.23, "mean_absolute_difference_as_percent_of_the_mean_size": 1.0, "mean_absolute_difference_in_changes_between_members_as_percent_of_their_mean_size": 2.0}, "LDA against r²SCAN+rVV10": {"on_each_member's_sign": {"agree": 6, "disagree": 0}, "on_each_pair's_order": {"agree": 15, "disagree": 0}, "mean_difference": 0.333, "mean_absolute_difference_as_percent_of_the_mean_size": 0.6, "mean_absolute_difference_in_changes_between_members_as_percent_of_their_mean_size": 7.6}}}]}